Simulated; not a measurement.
{"formula": "Sr4Rh", "space_group": "Cmce", "property": "relaxed structure and formation energy", "method": {"name": "r²SCAN+rVV10", "program": "dft", "known_error": "On layered crystals in our tests, it missed measured formation enthalpies by 0.08 eV per atom and volumes by 1.9% on average. Its competing phases and elements may have used one too. Put on one zero, their energies agreed within 0.13 meV per atom in nine of ten, but about one magnetic run in fifty ended in another state."}, "notes": ["A learned potential took the relaxation's first steps, and DFT finished it. No distortion of lower symmetry was looked for, except any that an order of spins or orbitals brings, so the crystal may be unstable against one.", "The hull is built from a list of measured and predicted phases of these elements, in the same method. Most of those were relaxed by a learned potential and then loosely by DFT, which in a few left the potential's cell as it was.", "In our tests the cohesive energies of 22 transition metals missed by 0.4 eV per atom on average, and a compound carries its elements' errors in proportion.", "The states at the Fermi level are averaged over about 0.1 eV.", "A label such as Sr1 counts that element's sites, in the structure's order."], "caution": "Some of these results are doubtful; see the notes after them.", "structure": {"cell": {"a": 8.451, "b": 14.767, "c": 7.029}, "sites": [["Sr", "8e", 0.25, 0.0773, 0.25], ["Sr", "8f", 0, 0.163, 0.7761], ["Rh", "4a", 0, 0, 0]], "relaxed_in": "r²SCAN+rVV10", "before_relaxation": {"source": "a calculated one from the Open Quantum Materials Database", "space_group": "Cmce", "cell": {"a": 8.47, "b": 14.727, "c": 7.017}, "sites": [["Sr", "8e", 0.25, 0.0785, 0.25], ["Sr", "8f", 0, 0.1636, 0.7721], ["Rh", "4a", 0, 0, 0]]}}, "values": {"formation_energy_eV_per_atom": -0.14, "energy_above_hull_meV_per_atom": 6, "cohesive_energy_eV_per_atom": 2.86, "band_gap_eV": 0.0, "states_at_fermi_level_per_eV_per_atom": 0.69, "unenhanced_sommerfeld_coefficient_mJ_per_K2_per_mol_of_atoms": 1.63, "density_g_per_cm3": 3.43, "volume_Å3_per_atom": 43.86, "magnetic_order": "none", "dimensions_of_bonding": 2, "is_polar": false, "nearest_neighbours_Å": {"Sr–Rh": 2.88}, "neighbours": {"Sr1": "2 Rh at 2.98 Å (135° apart)", "Sr2": "1 Rh at 2.88 Å", "Rh": "6 Sr (2 at 2.88 and 4 at 2.98 Å) [octahedron]"}, "lowest_mixture_of_other_formulas": [{"formula": "Sr6Rh", "space_group": "Pnma", "share_of_atoms": 0.6, "formation_energy_eV_per_atom": -0.127, "structure_is_from": "Alexandria"}, {"formula": "Sr5Rh2", "space_group": "C2/c", "share_of_atoms": 0.4, "formation_energy_eV_per_atom": -0.172, "structure_is_from": "Alexandria"}], "energy_above_that_mixture_meV_per_atom": 6}, "notes_on_the_results": {"notes": ["The strongest bonds, judged by their lengths, form layers, and the shortest contact between those is Sr–Sr at 4.35 Å.", "The formation energy is relative to fcc Sr (ferromagnetic in r²SCAN+rVV10, unlike the real metal; the moments lower it by about 8 meV per atom) and fcc Rh.", "Learned potentials relaxed some other structures of this formula and put them higher, and DFT didn't calculate them. The nearest is in space group Fd-3m, and is estimated to lie about 275 meV per atom higher.", "The relaxed crystal is itself among the listed phases, one from OQMD.", "No moments survive from a start with parallel spins.", "The Sr–Sr contact of 4.35 Å isn't counted as a bond, but is at most 5% longer than the bonds in Sr metal, so the crystal's bonding may well be three-dimensional after all."]}, "run_times": {"relaxation_and_ground_state": ["The learned potential PET-MAD, first guess at the structure, which DFT may not use (10 atoms): 12 s on 4 vCPUs (Intel Xeon).", "r²SCAN+rVV10 single point, 3 runs (10 atoms): from 12 s (90 k-points, light settings) to 33 s (90 k-points, spin-polarised, light settings) on 4 vCPUs (Intel Xeon), summing to 72 s.", "r²SCAN+rVV10 relaxation, 2 runs (10 atoms): 14 s (90 k-points, 5 steps) and 16 s (192 k-points, 3 steps) on 16 vCPUs (Intel Xeon).", "r²SCAN+rVV10 single point with band energies (10 atoms, 120 k-points, bands at 114 k-points): 33 s on 4 vCPUs (AMD EPYC 9R45).", "Together these used 16 vCPU-minutes."]}}